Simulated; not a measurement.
{"formula": "Ba2LaBiO6", "space_group": "C2/m", "property": "point defect", "of": {"defect": "interstitial H"}, "method": {"name": "HSE06 supercell at one k-point, with the atoms held where r²SCAN left them after a search in PBEsol, and corrected for its size", "program": "VASP 6.6.1, with our DFT code for the band gap and the permittivities, and pydefect 0.10.1 for the correction", "known_error": "This sort of defect wasn't checked systematically, but donors' levels deeper than 0.1 eV were 0.3 eV from measured ones on average, and anion vacancies' 0.5 eV."}, "notes": ["Charges from +1 to −1 were calculated, in a supercell of 60 atoms whose images lie 10.7 Å apart. There, at one mean-value k-point, away from Γ, VASP relaxed twelve defect structures with PBEsol, and then, with r²SCAN, the best at each charge that the defect held. A relaxation stops, often at its first step in the second functional, once it is predicted to gain under 4 meV more in the first or 8 meV in the second, and that gain is counted. One that runs out of steps may have up to 50 meV left. The size correction (after Kumagai and Oba) uses a static permittivity of 19 to 29 by axis.", "Only its likeliest places were calculated, so a lower one may have been missed. Only the nearest neighbours are listed, so longer bonds may be left out.", "In such a compound of Bi, HSE06's gap may be too wide as well as too narrow, and the levels' depths err with it.", "The remaining notes are on the crystal's structure and ground state.", "The gap in r²SCAN is typically 20 to 30% too narrow, by our tests."], "caution": "Some of these results are doubtful; see the notes after them.", "structure": {"cell": {"a": 10.715, "b": 6.205, "c": 6.27, "beta": 125.11}, "sites": [["Ba", "4i", 0.2475, 0, 0.739], ["La", "2a", 0, 0, 0], ["Bi", "2d", 0, 0.5, 0.5], ["O", "4i", 0.266, 0, 0.1887], ["O", "8j", 0.043, 0.2613, 0.3099]], "relaxed_in": "r²SCAN", "starting_structure": "a calculated one from the Materials Project"}, "values": {"host_band_gap_eV": 3.5, "stable_charges": null, "transition_levels": [{"charges": "+1/-1", "above_valence_band_eV": null, "below_conduction_band_eV": null}]}, "ground_state": {"method": "r²SCAN", "program": "our DFT code", "energy_above_hull_meV_per_atom": 0, "magnetic_order": "none"}, "notes_on_the_results": {"notes": ["VASP then ran HSE06 on three of the defect's structures and on the perfect cell, with the atoms held. Those are the states that were stable in r²SCAN or might become so, and the hybrid hasn't tested any other charge. The valence-band top is the perfect cell's highest level, moved by r²SCAN's step from its k-point to the true top, and the gap of 3.5 eV is HSE06's by our DFT code. These values leave out spin–orbit coupling, which narrows the ground state's gap by 0.03 eV.", "As the Fermi level rises through the gap, the defect's charge seems to go from +1 to −1. (+1/−1) isn't settled: at a charge of 0, the search for a trapped electron found only one that has at most a quarter of its orbital on any one atom, and whose depth this method can't give. Such a carrier can still be a small polaron that one atom shares with its neighbours. By r²SCAN or r²SCAN+rVV10, with the self-interaction taken out, most that we examined had over two thirds of their orbital on seven atoms. Whatever that state's energy, the charges +1 and −1 cross 2.75 eV above the valence-band top and 0.75 eV below the conduction-band bottom, so the donor level is at least that deep. The charge of −1 may not be stable at all, since the state at a charge of 0 may lie lower.", "Counting from the valence-band top, the study from r²SCAN's energies, in the same gap, has (+1/−1) unsettled at 2.85 eV.", "At a charge of +1, it has 1 O at 1.01 Å. At a charge of −1, it has 1 O at 1.02 Å, and one O atom has moved 0.8 Å towards it.", "In r²SCAN the lowest state at a charge of −1 came from the proton's own structure, and lies 0.20 eV below the best from the other starting structures. From +1 to that state the H stays bonded to O, and one Bi–O bond lengthens from 2.28 to 2.58 Å."]}, "run_times": {"this_property": ["Our DFT code, r²SCAN single point (10 atoms, 60 k-points): 8 s on 4 vCPUs (AMD EPYC).", "Our DFT code, HSE06 single point with band energies (10 atoms, 60 k-points, bands at 6 k-points): 86 s on 16 vCPUs (AMD EPYC).", "Our DFT code, r²SCAN single point with band energies (10 atoms, 5×5×5 k-mesh, bands at 4 k-points): 12 s on 4 vCPUs (AMD EPYC).", "Our DFT code, r²SCAN DFPT Γ-point phonons, permittivity and Born charges with their ground state (10 atoms, 96 k-points, further k-points of its own for the field's response): 30 s on 16 vCPUs (AMD EPYC).", "pydefect, finite-size charge corrections, 24 runs: 2 to 3 s each on 4 vCPUs, summing to 52 s.", "Its runs, timed or not, include those on the perfect crystal, and the semilocal search for the defect's structures."]}}